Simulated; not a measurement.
{"property": "capture of carriers at a defect's level", "host": "wurtzite GaN", "formula": "GaN", "space_group": "P6_3mc", "defect": "Ca on a site of Ga next to Li on a site of Ga", "symbol": "Ca_Ga–Li_Ga", "level": "(-1/-2)", "series": ["Capture at the levels of Ca_Ga–Li_Ga in wurtzite GaN", "Capture at the (-1/-2) level of Ca_Ga in wurtzite GaN, alone and with a neighbouring defect", "Capture at the (-1/-2) level of Li_Ga in wurtzite GaN, alone and with a neighbouring defect"], "method": "Every value is calculated by DFT, and not measured, in our plane-wave PAW DFT code. Each is under its method's name: the screened hybrid HSE06; DD-r²SCAN, which is r²SCAN with a share of 1/ε∞ = 0.184 of unscreened exact exchange; the middle-range hybrid HISS; or plain r²SCAN, whose gap is too narrow. The cell has 156 sites, on r²SCAN's lattice, with one mean-value k-point and smooth cutoffs centred on 480 eV (HSE06 and HISS) and 510 eV (DD-r²SCAN and r²SCAN). Each charge's start came from a search of many sites, shapes and spins in r²SCAN and HSE06, on an earlier build. HSE06 relaxed those starts. To find two states that a downhill path joins, one charge's structure is then given the other charge and relaxed. Each method relaxed both states at those spins, and followed each along the line through the minima, with closed shells kept unpolarised. Lower electronic states were searched for at both minima's structures, and not at the other points. The points take a looser SCF tolerance than the default, which moved a test's energy by under 0.2 meV. Where the carrier leaves its orbital on the defect, the difference of the two curves is extended as a straight line. Levels have Kumagai and Oba's correction (Phys. Rev. B 89, 195205), and count from that method's own band edges. The ions beyond the cell are added, as a second vibration that a point charge displaces, to the relaxation energies, Huang–Rhys factors, light, barriers and cross-sections. Cross-sections follow Alkauskas, Yan and Van de Walle (Phys. Rev. B 90, 075202), on each method's anharmonic curves. All take HSE06's electron–phonon coupling with the bands within 26 meV of the edge, uncorrected for the cell's charge, and a point charge's Sommerfeld factor at HSE06's harmonic mean mass. That analysis is by our own code. There is no spin–orbit coupling, dispersion term, vibrational entropy or narrowing of the gap by vibrations.", "lab_check": {"result": "This kind missed most of the marks that were set before it was compared with measurements. Only its levels passed. The figures are HSE06's, mostly for Si, Ge and GaN, and no gate oxide or silicon nitride was checked.", "levels": "Passed in HSE06 and DD-r²SCAN, and missed in the other two. 55 of 57 were found, and missed by 0.13 eV on average (10% of the gap), and by up to 0.67. DD-r²SCAN's missed by 0.13, HISS's by 0.18 and r²SCAN's by 0.28. Differences within a host missed by 0.14 eV, which is 90% of their mean size, though those over 0.2 eV had the right sign in 93% of pairs. The only three in oxides (Ga₂O₃ and ZnO) were all about 0.4 eV too shallow (34 to 71% of their depth). HSE06's gaps of GaN and AlN are 8% too narrow, and the other hybrids' 5 to 16% too wide. Oxides' gaps may be further off.", "relaxation_energies": "Missed. 20 were too large by 0.17 eV on average (53% of the measured mean), as an offset and not a factor, and the other hybrids' were larger still. In GaN about 0.07 eV of that comes from how the measured ones are defined. Changes within a host were good to 28%, and those over 0.1 eV had the right sign in 96% of pairs. Ten phonon energies were 37% too low, largely as they leave out the ions beyond the cell.", "light": "Missed. All 16 energies were too low, by 0.45 eV on average (17%; DD-r²SCAN's missed by 12% and HISS's by 11%) and by up to 1.3 in ZnO, though changes over 0.2 eV within a host all had the right sign. Ten widths in GaN were within 11% on average, but their order was unreliable.", "cross_sections": "Missed badly. 30 of 44 got a value. The 16 that release under three times their relaxation energy were off by a median factor of 10, and by up to 10⁵. The other 14 were off by a median factor of about 6,000, and by up to 10¹⁰ or more, nearly all too low, as were all 7 at attractive centres.", "barriers": "Missed. The cross-sections' own had a value for only 11, which missed by 0.02 eV on average, or as much as their size. Of the 16 classical barriers on the curves, 8 were under 0.1 eV, and the rest were 0.12 to 2.3 eV. So a high barrier or a small cross-section here doesn't show that the real capture is slow."}, "known_error": "A random sample, of 69 levels of 25 defects, was repeated in HSE06 in a cell about twice as large, at one k-point. In gaps over 2 eV the levels moved by 0.3% of the gap on average, the relaxation energies by 1.5% of their mean and the barriers by 5% of theirs. In narrower gaps those were 1.3%, 7% and 27%, the last mostly in a few cases. Cross-sections typically moved under twofold, but at worst by over 10⁵ (in Ge). By the later, fuller set of those repeats, about one in nine distances between the minima, and one in seven Huang–Rhys factors, moved by 10% or more. Searching 26 crossings in all coordinates changed their barriers by about 20% of their mean, and lowered 5 by over 0.1 eV. In a small cell, VASP's HSE06 repeated 172 sums of the two relaxation energies to 0.3% of their mean in the wider gaps, and to 0.5% in the narrower. In one more it ended in another electronic state, and was 55% higher. A barrier that rests on an extended curve is rough. Searching 61 defects again, with three times the random moves, found a lower state at 7 of their 183 stable charges (4%).", "definitions": "Q is the mass-weighted distance along the straight line from the higher charge's minimum (x = 0) to the lower's (x = 1). A charge's relaxation energy is its energy at the other's structure above its own minimum. Its phonon energy is from the cell's curvature along Q about that minimum, and its Huang–Rhys factor counts the phonons in its relaxation. A barrier on the curves is the least classical energy at which the two states meet, with the carrier at its band's edge. Tunnelling or a crossing off the line can make a real activation energy far lower, and a repulsive centre's field adds to it. Marcus's is (released − λ)²/4λ, for the mean relaxation energy λ, where the two are within twofold. A capture is inverted if it releases more than the final charge's relaxation energy. Light's energies are vertical ones, between the level and that band's edge. They're given where they lie in the gap and both charges keep the carrier on the defect, and don't show that it glows. A width is at half height, for a Gaussian. It takes one vibration along the line for all those in the cell, and so is narrower than they would give wherever soft and stiff ones both take part. A cross-section is for direct capture by many phonons alone, into one final structure, and is the coefficient over √(3kT/m), with the density-of-states mass. It leaves out capture through excited or hydrogen-like states, other vibrations, Auger capture and light, so a real one can be far larger. The carrier is taken to be in its band, though many oxides trap holes by themselves. A host's atom between the sites, with an empty site beside it, has sometimes just swung aside by about 1 Å, with its bonds whole. A small v is a vacancy.", "notes_with_values_in_HSE06_unless_they_name_another_method": ["Some of these results are doubtful; see the notes after them."], "band_gap_eV": {"HSE06": 3.21, "DD-r²SCAN": 3.69, "HISS": 4.06, "r²SCAN": 2.36}, "level_above_valence_band_eV": {"HSE06": 1.0, "DD-r²SCAN": 1.29, "HISS": 1.42, "r²SCAN": 0.58}, "distance_between_the_minima_u½Å": {"HSE06": 1.79, "DD-r²SCAN": 1.83, "HISS": 1.94, "r²SCAN": 0.83}, "longest_move_of_an_atom_Å": {"HSE06": 0.16, "DD-r²SCAN": 0.16, "HISS": 0.19, "r²SCAN": 0.06}, "part_of_each_relaxation_energy_from_ions_beyond_the_cell_eV": 0.14, "states": [{"charge": -1, "net_spin_μB": 2, "structure_in_HSE06": "One Li lies on a 4-fold site of Ga, with 4 N at 1.93 to 2.30 Å. One Ca lies on a 4-fold site of Ga, with 5 N at 2.21 to 2.96 Å. Those two atoms are 2.99 Å apart.", "relaxation_is_a_rough_one_from_an_extended_curve_in": "HSE06 and DD-r²SCAN", "relaxation_energy_eV": {"HSE06": 0.55, "DD-r²SCAN": 0.64, "HISS": 0.8, "r²SCAN": 0.2}, "phonon_energy_meV": {"HSE06": 35, "DD-r²SCAN": 36, "HISS": 38, "r²SCAN": 26}, "Huang_Rhys_factor": {"HSE06": 13.0, "DD-r²SCAN": 15.0, "HISS": 19.0, "r²SCAN": 3.7}}, {"charge": -2, "net_spin_μB": 1, "structure_in_HSE06": "One Li lies on a 4-fold site of Ga, with 4 N at 1.99 to 2.07 Å. One Ca lies on a 4-fold site of Ga, with 5 N at 2.19 to 2.93 Å. Those two atoms are 3.05 Å apart.", "relaxation_energy_eV": {"HSE06": 0.72, "DD-r²SCAN": 0.77, "HISS": 0.88, "r²SCAN": 0.27}, "phonon_energy_meV": {"HSE06": 42, "DD-r²SCAN": 42, "HISS": 43, "r²SCAN": 40}, "Huang_Rhys_factor": {"HSE06": 15.0, "DD-r²SCAN": 17.0, "HISS": 19.0, "r²SCAN": 4.7}}], "electron_capture": {"reaction": "Ca_Ga–Li_Ga(-1) + e⁻ → Ca_Ga–Li_Ga(-2)", "centre": "repulsive", "energy_released_eV": {"HSE06": 2.21, "DD-r²SCAN": 2.4, "HISS": 2.64, "r²SCAN": 1.78}, "barrier_rests_on_an_extended_curve_in": "HSE06, DD-r²SCAN, HISS and r²SCAN", "Marcus's_barrier_eV": {"HSE06": 0.97, "DD-r²SCAN": 1.01, "HISS": 0.96, "r²SCAN": "over 2.5"}, "emitted_light_eV": {"HSE06": 1.49, "DD-r²SCAN": 1.62, "HISS": 1.76, "r²SCAN": 1.52}, "its_width_at_0_K_eV": {"HSE06": 0.44, "DD-r²SCAN": 0.45, "HISS": 0.48, "r²SCAN": 0.33}, "absorbed_light_that_frees_the_carrier_eV": {"HISS": 3.44, "r²SCAN": 1.98}, "doubts_on_the_cross_section": "In HSE06 the capture releases over three times its relaxation energy, where one vibration gives far too little, and other routes usually take over. The coupling along the line is very weak, as it is where symmetry forbids it, so other vibrations, or a band just past the edge, may carry the capture.", "direct_multiphonon_cross_section_at_300_K_cm²": {"HSE06": "under 1e-24", "DD-r²SCAN": "under 1e-24", "HISS": "under 1e-24", "r²SCAN": "under 1e-24"}, "in_HSE06": {"coupling_eV_per_u½Å": 0.0017, "coupling_taken_at": "Ca_Ga–Li_Ga(-1)", "Sommerfeld_factor_at_300_K": 0.034}}, "hole_capture": {"reaction": "Ca_Ga–Li_Ga(-2) + h⁺ → Ca_Ga–Li_Ga(-1)", "centre": "attractive", "energy_released_eV": {"HSE06": 1.0, "DD-r²SCAN": 1.29, "HISS": 1.42, "r²SCAN": 0.58}, "barrier_rests_on_an_extended_curve_in": "HSE06, DD-r²SCAN, HISS and r²SCAN", "Marcus's_barrier_eV": {"HSE06": 0.05, "DD-r²SCAN": 0.12, "HISS": 0.1, "r²SCAN": 0.13}, "emitted_light_eV": {"HISS": 0.62, "r²SCAN": 0.38}, "its_width_at_0_K_eV": {"HISS": 0.43, "r²SCAN": 0.28}, "absorbed_light_that_frees_the_carrier_eV": {"HSE06": 1.73, "DD-r²SCAN": 2.07, "HISS": 2.3, "r²SCAN": 0.85}, "doubts_on_the_cross_section": "A value over 3.2e-14 cm² passes what s-wave scattering allows at 300 K, so it only shows that the capture is very fast.", "direct_multiphonon_cross_section_at_300_K_cm²": {"HSE06": 1.1e-13, "DD-r²SCAN": 2e-14, "HISS": 4.6e-14, "r²SCAN": 2e-14}, "its_range_among_the_hybrids_in_decades": 0.7, "in_HSE06": {"coupling_eV_per_u½Å": 0.07, "coupling_taken_at": "Ca_Ga–Li_Ga(-1)", "Sommerfeld_factor_at_300_K": 23.0, "coefficient_at_300_K_cm³_per_s": 1.1e-06, "cross_section_cm²": {"150 K": 1.5e-13, "450 K": 1.1e-13}, "its_activation_energy_near_300_K_eV": 0.0}}, "agreement_between_methods": {"the_level_lies": {"in the gap's lower half": "HSE06, DD-r²SCAN, HISS and r²SCAN"}, "the_lower_barrier_on_the_curves_is": {"the hole's": "HSE06, DD-r²SCAN, HISS and r²SCAN"}, "the_electron's_capture_is": {"inverted": "HSE06, DD-r²SCAN, HISS and r²SCAN"}, "the_hole's_capture_is": {"inverted": "HSE06, DD-r²SCAN, HISS and r²SCAN"}, "range_of_λ_among_the_hybrids_as_percent_of_its_mean": 28}, "atoms_in_HSE06": {"orbital_that_takes_the_carrier": "By Löwdin's projections at x = 0.5 and one k-point, which can make like atoms differ, it has 59% on N7 (mostly p) and 5% on N9 (mostly p), and 6% on the half of the atoms that is furthest from the defect.", "bonds_and_near_distances_that_change_most_Å_from_-1_to_-2": ["N7–Li1 2.302 → 1.993", "N3–Li1 2.001 → 2.071", "Ga1–N7 1.956 → 1.890", "N1–Li1 1.928 → 1.994", "N2–Li1 1.960 → 2.026", "N7–Ga2 1.940 → 1.879"], "columns": "atom | place at x = 0, in Å from the defect's middle | move to x = 1, in Å | moments at x = 0 and 1, in μB | Bader charges likewise", "nearest_atoms": ["Li1 | 0.69 -0.48 -1.24 | 0.12 0.09 -0.04 | 0.03 0.01 | 0.87 0.87", "Ca1 | -0.69 0.48 1.24 | -0.02 0.01 -0.03 | 0.07 0.07 | 1.47 1.47", "N1 | 0.81 -2.32 -1.81 | -0.01 0.00 0.01 | 0.04 0.02 | -1.73 -1.73", "N2 | -0.87 0.60 -1.72 | -0.02 0.00 0.00 | 0.02 0.00 | -1.76 -1.75", "N3 | 1.18 -0.58 0.70 | -0.04 0.00 0.06 | 0.73 0.72 | -1.32 -1.31", "N4 | -2.61 -0.50 0.74 | -0.02 -0.01 0.00 | 0.01 0.01 | -1.74 -1.75", "N5 | -0.80 2.63 0.74 | 0.00 0.01 -0.01 | 0.01 0.01 | -1.74 -1.75", "N6 | -0.79 0.53 3.53 | 0.00 0.00 -0.01 | 0.00 0.00 | -1.74 -1.74", "N7 | 2.60 0.66 -1.85 | -0.12 -0.07 0.05 | 0.70 0.02 | -1.29 -1.73", "Ga1 | 2.38 0.54 -3.79 | 0.01 0.01 0.11 | 0.02 0.00 | 1.69 1.68", "Ga2 | 2.37 2.43 -1.10 | 0.01 -0.09 -0.04 | 0.02 0.00 | 1.69 1.68", "N8 | 5.58 0.54 -1.78 | 0.02 0.00 0.00 | 0.04 0.00 | -1.68 -1.70", "N9 | 3.98 3.31 -1.77 | 0.01 0.02 0.01 | 0.04 0.00 | -1.68 -1.70"]}, "curves_in_HSE06": {"columns": "x | Q in u½Å | the cell's energy in eV above its own minimum, of Ca_Ga–Li_Ga(-1) | of Ca_Ga–Li_Ga(-2). Brackets mark a point that the curve leaves out, as one charge's electrons are changing their state there or before it, and a dash one that wasn't obtained.", "points": ["-2.36 | -4.22 | 2.588 | –", "-1.72 | -3.07 | 1.393 | –", "-1.12 | -2.00 | 0.598 | –", "-0.55 | -0.99 | 0.146 | (1.206)", "0.00 | 0.00 | 0.000 | 0.579", "0.25 | 0.45 | 0.029 | 0.337", "0.50 | 0.89 | 0.112 | 0.155", "0.75 | 1.34 | 0.236 | 0.040", "1.00 | 1.79 | (0.357) | 0.000", "1.47 | 2.63 | (0.576) | 0.158", "1.90 | 3.41 | – | 0.631", "2.31 | 4.13 | – | 1.441", "2.69 | 4.81 | – | 2.657"]}, "host_crystal": {"primitive_cell_Å": ["3.1839 0.0000 0.0000", "-1.5920 2.7574 0.0000", "0.0000 0.0000 5.1846"], "supercell_matrix": [[3, -1, 1], [-2, -3, 2], [1, -2, -2]], "nearest_image_Å": 12.6, "means_over_directions_in_r²SCAN": {"optical_permittivity": 5.43, "static_permittivity": 9.95, "mean_longitudinal_optical_phonon_meV": 91}, "masses_of_one_band_and_valley_in_HSE06": {"electron": {"density_of_states": 0.2, "harmonic_mean": 0.2}, "hole": {"density_of_states": 1.4, "harmonic_mean": 0.51}}}, "notes_on_the_results": {"notes_with_values_in_HSE06_unless_they_name_another_method": ["Ca_Ga–Li_Ga(-1) is never the lowest charge (a negative U), by at least 0.33 eV: 0 and -2 are equal at 1.34 eV from the valence band's edge.", "In the search for starts Ca_Ga–Li_Ga(-1) had another spin within 0.1 eV, so its spin is undecided."]}, "run_times": ["HSE06 relaxation and search for lower electronic states in our DFT code, 3 runs (156 atoms): 26 to 35 s each on one H100.", "HSE06 in our DFT code: both charges' relaxations, the points of both curves, and the searches for lower electronic states (156 atoms): 213 s on one H100.", "HSE06 relaxation of the perfect supercell, and band edges in the primitive cell, in our DFT code (156 atoms): 19 s on one H200.", "HSE06 electron–phonon couplings with the band edges in our DFT code (156 atoms): 163 s on one H100.", "DD-r²SCAN in our DFT code: both charges' relaxations, the points of both curves, and the searches for lower electronic states (156 atoms): 270 s on one H100.", "DD-r²SCAN relaxation of the perfect supercell, and band edges in the primitive cell, in our DFT code (156 atoms): 17 s on one H200.", "HISS in our DFT code: both charges' relaxations, the points of both curves, and the searches for lower electronic states (156 atoms): 337 s on one H100.", "HISS relaxation of the perfect supercell, and band edges in the primitive cell, in our DFT code (156 atoms): 28 s on one H200.", "r²SCAN in our DFT code: both charges' relaxations, the points of both curves, and the searches for lower electronic states (156 atoms): 1,184 s on 32 vCPUs (Intel Xeon 6975P-C).", "r²SCAN relaxation of the perfect supercell, and band edges in the primitive cell, in our DFT code (156 atoms): 12 s on one H200."]}